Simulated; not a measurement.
{"formula": "Cs2CdBr4", "space_group": "Pnma", "property": "refractive index and optical absorption", "method": {"name": "r²SCAN+rVV10 by independent particles, moved to HSE06's gap, without excitons, local fields, phonons or spin–orbit coupling", "program": "dft", "known_error": "In our tests on 54 crystals with direct gaps over 1.2 eV, it missed the refractive index measured below the gap by 3% on average, while Abbe numbers were about a quarter too high, and absorption near the edge was often only half the measured."}, "notes": ["The onsets rest on HSE06's gap, which is too narrow in such halides, and leave out excitons, which lower a real edge and so take back part of that error. In our tests on five, that gap lay from 1.5 eV under the measured edge of absorption to 0.3 above it.", "The remaining notes are on the crystal's structure and ground state.", "A real form can lie above another if it is made at high pressure or temperature. DFT can also misrank two forms, as r²SCAN puts rutile above anatase, and hcp Co above bcc.", "The gap of a halide in r²SCAN+rVV10 is typically 25 to 35% too narrow, by our tests."], "caution": "Some of these results are doubtful; see the notes after them.", "structure": {"cell": {"a": 10.259, "b": 7.8, "c": 13.747}, "sites": [["Cs", "4c", 0.021, 0.25, 0.1688], ["Cs", "4c", 0.3808, 0.25, 0.9138], ["Cd", "4c", 0.2778, 0.25, 0.5768], ["Br", "4c", 0.0279, 0.25, 0.9022], ["Br", "4c", 0.1809, 0.25, 0.4017], ["Br", "8d", 0.1711, 0.5159, 0.6557]], "relaxed_in": "r²SCAN+rVV10", "starting_structure": "a measured one from the Crystallography Open Database"}, "values": {"refractive_index_at_long_wavelengths": 1.74, "electronic_permittivity": 3.02, "refractive_index_at_589_nm": 1.77, "refractive_index_at_589_nm_by_polarisation": {"along a": 1.79, "along b": 1.77, "along c": 1.76}, "birefringence_at_long_wavelengths": 0.03, "birefringence_at_589_nm": 0.033, "abbe_number": 31, "onset_of_direct_absorption_at_1_per_μm_eV": 4.58, "onset_above_band_gap_eV": 0.07, "onset_of_direct_absorption_at_10_per_μm_eV": 5.22, "direct_absorption_at_589_nm_per_μm": 0, "efficiency_of_an_ideal_solar_cell_0.5_μm_thick_by_direct_absorption_percent": 0.0}, "ground_state": {"method": "r²SCAN+rVV10", "program": "dft", "energy_above_hull_meV_per_atom": 23, "magnetic_order": "none"}, "notes_on_the_results": {"notes": ["Every transition is moved up by 0.66 eV, which makes the least direct gap 4.51 eV, as in HSE06. That is also its band gap.", "The transition across r²SCAN+rVV10's least direct gap, at Γ, is allowed: its Kane energy 2|p|²/m is 1.94 eV, as a mean over polarisations (0.00 along a, 5.8 along b and 0.00 along c).", "Some polarisation reaches 1 per μm at 4.51 eV, and at 4.84 eV all of them do, a spread of 0.33 eV. By axis, it is first reached at 4.84 eV along a, 4.51 eV along b and 4.75 eV along c.", "Up to 12 eV, the mean ε₂, smoothed by 0.1 eV, has peaks of 2.0 at 5.9 eV and 4.0 at 8.1 eV.", "Spin–orbit coupling, which is left out, narrows the band gap by 0.09 eV, and may move the onsets by as much.", "The remaining notes are on the crystal's structure and ground state.", "Another structure of this formula, one built by analogy with a form of Cs₂CdCl₄, in space group I4/mmm, lies 17 meV per atom below the crystal."]}, "run_times": {"this_property": ["HSE06 single point with band energies (28 atoms, 4 k-points, bands at 6 k-points): 36 s on 32 vCPUs (AMD EPYC).", "r²SCAN+rVV10 single point with independent-particle optics (28 atoms, 18 k-points, 315 bands, k·p interpolation between the k-points): 63 s on 16 vCPUs (AMD EPYC).", "r²SCAN+rVV10 single point with independent-particle optics (28 atoms, 18 k-points, 1 k-point for the optics, 83 empty bands): 56 s on 16 vCPUs (AMD EPYC).", "Together these used 51 vCPU-minutes."]}}